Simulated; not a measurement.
{"formula": "PbMnO3", "space_group": "Pm-3m", "property": "band gap", "method": {"name": "HSE06, without phonons or spin–orbit coupling", "program": "dft", "known_error": "In our tests HSE06 left no gap in two magnets that are measured to have one of about 1 eV or more."}, "notes": ["The calculation keeps the crystal's symmetry, so it could miss a gap that needs orbitals or charges to order, or atoms to pair.", "The remaining notes are on the crystal's structure and ground state.", "r²SCAN+U can choose the wrong magnetic order, or give one to a crystal that really has none."], "caution": "The crystal's structure or ground state is in some doubt; see the notes after the results.", "values": {"band_gap_eV": 0.0, "sizes_of_the_largest_moments_within_atomic_spheres_μB": {"Mn": 2.71}}, "structure": {"cell": {"a": 3.852}, "sites": [["Pb", "1a", 0, 0, 0], ["Mn", "1b", 0.5, 0.5, 0.5], ["O", "3c", 0, 0.5, 0.5]], "relaxed_in": "r²SCAN+U (U = 1.7 eV on Mn)", "starting_structure": "a calculated one from the Open Quantum Materials Database"}, "ground_state": {"method": "r²SCAN+U", "program": "dft", "energy_above_hull_meV_per_atom": 146, "band_gap_eV": 0.0, "band_gap_with_spin_orbit_eV": 0.0, "magnetic_order": "ferromagnetic"}, "notes_on_the_results": {"notes": ["It isn't counted as a half-metal in HSE06: the minority spin has a gap of 1.90 eV, but the Fermi level lies at or beyond its lower edge.", "The remaining notes are on the crystal's structure and ground state.", "The crystal lies 146 meV per atom above another structure of this formula, one from Alexandria in space group R-3.", "The crystal comes out as a metal with its U, which suits insulators: a U favours moments, and an order of charges or orbitals that would open a gap can be missed."]}, "run_times": {"this_property": ["HSE06 single point with band energies, 2 runs (5 atoms, 256 k-points, bands at 4 k-points, spin-polarised): 12 to 20 s each on 16 vCPUs.", "PBEsol+U single point, 6 runs (5 atoms, 54 k-points, spin-polarised): 3 to 5 s each on 4 vCPUs, summing to 26 s.", "PBEsol+U search for the lowest filling of the orbitals (5 atoms, 54 k-points, spin-polarised, light settings): 2 s on 4 vCPUs (Intel Xeon).", "Together these used 10 vCPU-minutes."]}}